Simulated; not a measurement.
{"formula": "SrGd2O4", "space_group": "Pnma", "property": "thermal expansion", "method": {"name": "the quasi-harmonic approximation to first order (Grüneisen's relation), by finite displacements in r²SCAN", "program": "The DFT code for the forces and stresses, with our own scripts for the phonons and their sums", "known_error": "In our test of r²SCAN on 31 insulators without moments, mostly simple and all bonded in three dimensions, the mean coefficient near 300 K was typically 9% from the measured one, and nine in ten were within 20%, while the seven whose axes were compared, all uniaxial, were typically 1 × 10⁻⁶/K off along an axis and 4 at worst, which a crystal that expands more may exceed."}, "notes": ["The phonons are frozen waves at 2 special wavevectors, in supercells of up to 56 atoms, with the crystal pulled and pushed by up to 0.8%.", "The modes and the stiffness are kept as at 0 K, so above 300 K a real crystal's coefficient usually rises further than these do.", "The full quasi-harmonic approximation, which lets the crystal soften as it swells and here, as a simplification, takes each frequency as a straight line in the strain, tends to overshoot in insulators.", "The middle third of the modes may mix unlike ones, so its mean frequency may be that of none of them.", "The listed modes are at the volume of 0 K, and their Grüneisen parameters are for pressure from all sides. A single mode's is less sure than a group's, above all at a low frequency.", "Left out are defects, melting and other changes of phase, and any anharmonicity beyond the modes' shift with strain.", "The spins are held in their order of 0 K at every temperature, so the change of volume as that order is lost, as in Invar, is left out too, as is their heat capacity.", "Heat's excitation of an ion's low-lying d or f levels isn't calculated, so where such levels are unequally filled the axes can be far off.", "A mean coefficient is over the directions, and at one temperature unless a range is named. The bulk moduli are Reuss's bound. Those at 0 and 300 K are the static lattice's at those temperatures' volumes, so they have only the softening that comes from swelling. The modes are grouped by frequency, and their Grüneisen parameters are weighted by heat capacity. Those, the thermal pressures and any compliances are at the volume of 0 K with zero-point motion, and the mean coefficient is the thermal pressure over three times the modulus there.", "Wavevectors q are in the reciprocal axes of the conventional cell.", "The remaining notes are on the crystal's structure and ground state.", "The gap in r²SCAN is typically 20 to 30% too narrow, by our tests.", "r²SCAN can choose the wrong magnetic order, or give one to a crystal that really has none."], "caution": "Some of these results are doubtful; see the notes after them.", "values": {"mean_linear_expansion_at_300_K_1e-6_per_K": 11.5, "expansion_by_axis_at_300_K_1e-6_per_K": {"a": 18.3, "b": 8.2, "c": 7.9}, "thermal_pressure_by_axis_at_300_K_MPa_per_K": {"a": 3.5, "b": 4.1, "c": 3.2}, "compliances_at_0_K_per_TPa": {"S11": 8.6, "S22": 4.95, "S33": 5.77, "S12": -2.0, "S13": -1.15, "S23": -1.56}, "mean_linear_expansion_by_temperature_1e-6_per_K": {"100 K": 6.6, "200 K": 10.1, "300 K": 11.5, "400 K": 12.0, "500 K": 12.3, "700 K": 12.6, "1000 K": null, "1300 K": null}, "mean_linear_expansion_from_300_to_1000_K_1e-6_per_K": null, "fully_quasi_harmonic_expansion_at_300_K_1e-6_per_K": 11.9, "mean_gruneisen_parameter_at_300_K": 1.49, "mean_frequency_by_third_of_the_modes_cm-1": {"lowest": 102, "middle": 242, "highest": 430}, "gruneisen_parameter_by_third_of_the_modes": {"lowest": 1.8, "middle": 1.4, "highest": 1.1}, "part_of_mean_expansion_by_third_of_the_modes_1e-6_per_K": {"lowest": 5.4, "middle": 3.8, "highest": 2.3}, "thermal_pressure_at_300_K_MPa_per_K": 3.5, "zero_point_swelling_percent_of_volume": 0.63, "volume_at_300_K_Å3_per_atom": 15.33, "density_at_300_K_g_per_cm3": 7.21, "static_bulk_modulus_GPa": 101, "bulk_modulus_at_0_K_GPa": 101, "bulk_modulus_at_300_K_GPa": 101, "heat_capacity_at_constant_pressure_at_300_K_J_per_K_mol_atoms": 21.8, "specific_heat_at_300_K_J_per_g_K": 0.327, "calculated_wavevectors": [{"at": "q = (0, 0, 1/2)", "percent_of_zone": 50.0, "modes_as_cm-1_and_gruneisen_parameter": [[36, 0.0], [36, 0.0], [38, 2.2], [38, 2.2], [68, 4.1], [68, 4.1], [68, 1.2], [68, 1.2], [77, 2.7], [77, 2.7], [78, 0.8], [78, 0.8], [81, 3.9], [81, 3.9], [86, 1.7], [86, 1.7], [87, 0.1], [87, 0.1], [90, 1.6], [90, 1.6], [103, 1.8], [103, 1.8], [114, 4.4], [114, 4.4], [132, 1.0], [132, 1.0], [144, 3.0], [144, 3.0], [155, 1.2], [155, 1.2], [170, 0.86], [170, 0.86], [178, 1.86], [178, 1.86], [183, 1.45], [183, 1.45], [189, 2.03], [189, 2.03], [222, 0.62], [222, 0.62], [237, 2.3], [237, 2.3], [245, 2.27], [245, 2.27], [260, 0.96], [260, 0.96], [267, 2.02], [267, 2.02], [269, 0.93], [269, 0.93], [284, 1.4], [284, 1.4], [297, 1.39], [297, 1.39], [313, 1.83], [313, 1.83], [325, 1.69], [325, 1.69], [337, 1.64], [337, 1.64], [350, 0.88], [350, 0.88], [362, 1.01], [362, 1.01], [404, 1.32], [404, 1.32], [405, 1.17], [405, 1.17], [405, 1.52], [405, 1.52], [407, 1.48], [407, 1.48], [451, 0.84], [451, 0.84], [454, 0.96], [454, 0.96], [513, 0.61], [513, 0.61], [534, 0.98], [534, 0.98], [579, 0.76], [579, 0.76], [601, 0.69], [601, 0.69]]}, {"at": "q = (0, 1/2, 1/2)", "percent_of_zone": 50.0, "modes_as_cm-1_and_gruneisen_parameter": [[80, 1.6], [80, 1.6], [83, 3.1], [83, 3.1], [88, 3.4], [88, 3.4], [89, 1.9], [89, 1.9], [114, 0.7], [114, 0.7], [115, 0.9], [115, 0.9], [116, 0.7], [116, 0.7], [119, 0.9], [119, 0.9], [119, 1.7], [119, 1.7], [129, 1.1], [129, 1.1], [147, 2.2], [147, 2.2], [150, 1.8], [150, 1.8], [161, 1.3], [161, 1.3], [169, 2.3], [169, 2.3], [174, 1.84], [174, 1.84], [188, 0.73], [188, 0.73], [198, 0.96], [198, 0.96], [199, 1.05], [199, 1.05], [209, 1.07], [209, 1.07], [212, 0.97], [212, 0.97], [255, 1.67], [255, 1.67], [266, 1.99], [266, 1.99], [270, 0.98], [270, 0.98], [274, 1.0], [274, 1.0], [297, 0.8], [297, 0.8], [301, 1.2], [301, 1.2], [327, 1.44], [327, 1.44], [334, 1.12], [334, 1.12], [335, 0.95], [335, 0.95], [345, 0.81], [345, 0.81], [363, 1.42], [363, 1.42], [365, 1.15], [365, 1.15], [381, 1.23], [381, 1.23], [387, 1.26], [387, 1.26], [388, 1.06], [388, 1.06], [402, 1.16], [402, 1.16], [417, 1.0], [417, 1.0], [427, 1.61], [427, 1.61], [515, 0.81], [515, 0.81], [521, 0.91], [521, 0.91], [523, 0.87], [523, 0.87], [536, 1.0], [536, 1.0]]}]}, "measured": ["Measured: volume 15.12 Å³/atom (diffraction)."], "structure": {"cell": {"a": 10.13, "b": 3.47, "c": 12.055}, "sites": [["Sr", "4c", 0.2507, 0.25, 0.1487], ["Gd", "4c", 0.4177, 0.25, 0.3888], ["Gd", "4c", 0.4255, 0.25, 0.8876], ["O", "4c", 0.0094, 0.25, 0.284], ["O", "4c", 0.1302, 0.25, 0.5185], ["O", "4c", 0.2145, 0.25, 0.8195], ["O", "4c", 0.4274, 0.25, 0.5793]], "relaxed_in": "r²SCAN", "starting_structure": "a measured one from the Crystallography Open Database"}, "ground_state": {"method": "r²SCAN", "program": "dft", "energy_above_hull_meV_per_atom": 0, "magnetic_order": "antiferromagnetic"}, "notes_on_the_results": {"notes": ["As a check, a set that samples the zone more coarsely (one special wavevector, in a supercell of 56 atoms) gives a mean coefficient of 10.4 × 10⁻⁶/K and a mean Grüneisen parameter of 1.36, both at 300 K. Along an axis the two sets' coefficients differ by up to 2.2 × 10⁻⁶/K. Both sets were chosen by the learned potential PET-OMat, which gives 13.0 × 10⁻⁶/K for the mean coefficient at 300 K, on a structure that the potential relaxed and DFT didn't.", "By 1000 K its length along an axis has changed by over 1.7%, beyond which this first-order theory isn't trusted. At face value, and if the crystal stays solid, its mean coefficients in 10⁻⁶/K are 12.8 at 1000 K, 12.8 at 1300 K and an average of 12.5 from 300 to 1000 K, none of which is counted as a result.", "In the coarser set of wavevectors, the Grüneisen parameters of the groups of modes differ by up to 0.23, and their mean frequencies by up to 18%.", "No mode at these wavevectors has a negative Grüneisen parameter.", "In DFT the crystal has no imaginary mode at the wavevectors that were calculated for these numbers, near the volume that zero-point motion gives it. It is stable throughout the zone in the learned potential PET-OMat, on a structure that the potential relaxed and DFT didn't.", "A separate calculation of its harmonic spectrum, by frozen waves, found no imaginary mode at its own wavevectors."]}, "run_times": {"this_property": ["The learned potential PET-OMat, relaxation, and quasi-harmonic phonons in supercells (28-atom unit cell): 5.8 min on 4 vCPUs (Intel Xeon).", "r²SCAN single point, 260 runs (spin-polarised): from 35 s (28 atoms, 81 k-points) to 2.0 min (56 atoms, 16 k-points) on 16 vCPUs, summing to 5.9 h.", "Together these used 95 vCPU-hours."]}}